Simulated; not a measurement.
{"formula": "PtSi3P2", "space_group": "P1", "property": "refractive index and optical absorption", "method": {"name": "r²SCAN by independent particles, moved to HSE06's gap, without excitons, local fields, phonons or spin–orbit coupling", "program": "dft", "known_error": "In our tests on 54 crystals with direct gaps over 1.2 eV, it missed the refractive index measured below the gap by 3% on average, while Abbe numbers were about a quarter too high, and absorption near the edge was often only half the measured."}, "notes": ["If p, d or f levels of Pt form a band edge, spin–orbit coupling mixes them, which can brighten a weak or forbidden transition, though not one that parity forbids.", "The onsets share the error of HSE06's gap. In our tests on nine compounds of Pd, Pt or Ir without moments, none an oxide, fluoride or chloride, HSE06 missed the measured gap by 0.3 eV on average, either way.", "Coordinates of k are in the reciprocal axes of the conventional cell."], "caution": "Some of these results are doubtful; see the notes after them.", "values": {"refractive_index_at_long_wavelengths": 3.88, "electronic_permittivity": 15.1, "refractive_index_at_589_nm": 5.06, "refractive_index_at_589_nm_by_polarisation": {"at 48° from a": 4.62, "at 26° from b": 5.1, "at 26° from c": 5.43}, "birefringence_at_long_wavelengths": 0.197, "birefringence_at_589_nm": 0.805, "abbe_number": null, "onset_of_direct_absorption_at_1_per_μm_eV": 1.75, "onset_above_band_gap_eV": 0.73, "onset_of_direct_absorption_at_10_per_μm_eV": 2.05, "direct_absorption_at_589_nm_per_μm": 13, "efficiency_of_an_ideal_solar_cell_0.5_μm_thick_by_direct_absorption_percent": 13.8}, "structure": {"cell": {"a": 4.867, "b": 5.502, "c": 8.104, "alpha": 91.51, "beta": 93.48, "gamma": 108.03}, "sites": [["Pt", "1a", 0, 0, 0], ["Pt", "1a", 0.1471, 0.283, 0.442], ["Si", "1a", 0.2045, 0.7375, 0.8379], ["Si", "1a", 0.3245, 0.0389, 0.2457], ["Si", "1a", 0.5012, 0.3093, 0.6743], ["Si", "1a", 0.7083, 0.6156, 0.1107], ["Si", "1a", 0.8134, 0.2471, 0.1961], ["Si", "1a", 0.8156, 0.8932, 0.5152], ["P", "1a", 0.339, 0.403, 0.9204], ["P", "1a", 0.4431, 0.682, 0.3273], ["P", "1a", 0.6424, 0.9779, 0.7593], ["P", "1a", 0.9427, 0.5555, 0.6046]], "relaxed_in": "r²SCAN", "starting_structure": "a calculated one from the Materials Project"}, "ground_state": {"method": "r²SCAN", "program": "dft", "energy_above_hull_meV_per_atom": 0, "magnetic_order": "none"}, "notes_on_the_results": {"notes": ["Every transition is moved up by 0.35 eV, which makes the least direct gap 1.70 eV, as in HSE06. The band gap in HSE06 is 1.02 eV, and without phonons nothing is absorbed between the two.", "The transition across r²SCAN's least direct gap, at a point near k = (0.38, 0.17, 0.36), is weak: its Kane energy 2|p|²/m is 0.40 eV, as a mean over polarisations. The first transition at that point whose mean Kane energy is 1 eV or more lies 0.35 eV higher.", "The polarisations' onsets lie close together: their spread, from where one reaches 1 per μm to where all do, is 0.05 eV.", "Up to 9 eV, the mean ε₂, smoothed, has a peak of 20 at 3.3 eV.", "Light of 589 nm lies above the direct gap, so the index there is the real part of a complex one, which we haven't tested and which can change fast with the wavelength. The mean index rises by 0.0508 from 656 to 486 nm, for an Abbe number of 80.0, which doesn't count, since the crystal absorbs at or near those wavelengths.", "Sunlight (AM1.5G) offers 47.0 mA/cm² above the band gap of 1.02 eV, of which a film 500 nm thick on a mirror, with no reflection at its front, absorbs 21.2. With only the radiative loss of a perfect absorber with that gap, a film's efficiency would be 13.8%. That counts only direct absorption. With so indirect a gap a real film also absorbs with a phonon's help, as silicon does, and could be far more efficient.", "Spin–orbit coupling, which is left out, narrows the least direct gap by 0.06 eV, and may move the onsets by as much.", "The remaining notes are on the crystal's structure and ground state.", "At its size, the gap in r²SCAN is typically 20 to 40% too narrow, by our tests, and can be under half the real one."]}, "run_times": {"this_property": ["HSE06 single point with band energies (12 atoms, 80 k-points, bands at 7 k-points): 3.9 min on 16 vCPUs (AMD EPYC).", "r²SCAN single point with independent-particle optics, 2 runs (12 atoms, 168 k-points): 16 s (1 k-point for the optics, 27 empty bands) and 65 s (52 empty bands) on 16 vCPUs (AMD EPYC).", "Together these used 83 vCPU-minutes."]}}